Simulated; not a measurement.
{"formula": "Bi12TiO20", "space_group": "I23", "property": "phonon spectrum", "method": {"name": "harmonic phonons by finite displacements in r²SCAN", "program": "The DFT code for the forces and phonopy 4.13 for the interpolation, with our own scripts for the force constants and sums", "known_error": "In our tests of r²SCAN on insulators without moments, the highest optical frequency at Γ, without any longitudinal shift, was typically 1.3% from the measured one (91 crystals) and the entropy at 298 K 1.2% (62), with nine in ten within about 6 and 4%, but one soft polar mode was 30% too low."}, "notes": ["The force constants are from frozen waves at 3 distinct wavevectors, on a superlattice that is at least 17 Å across.", "The LO–TO splitting is from Born charges and ε∞ found by perturbation theory with r²SCAN.", "The sums over the modes are given whether or not the crystal survives to each temperature, and leave out anharmonicity and thermal expansion.", "An instability between the calculated wavevectors could be missed, as could a weak one to a uniform strain.", "The Debye temperature is that of a Debye spectrum with the same mean frequency, and can lie far from the usual one, which rests on the sound waves.", "The dispersion's lines are in the reciprocal axes of the conventional cell, and run from Γ up to the wave that doubles the primitive cell. A point with * is interpolated, which is least sure for the lowest branches, and can make a real mode imaginary. At ζ = 0 the longitudinal modes have their shift for that direction. Only the lowest and the highest modes are listed, and … stands for the rest.", "The vibrations are calculated without spin–orbit coupling, which can shift them with such heavy atoms.", "The remaining notes are on the crystal's structure and ground state.", "With spin–orbit coupling a gap in r²SCAN is usually too narrow, so it needn't be nearer the real one than the gap without."], "caution": "The crystal's structure or ground state is in some doubt; see the notes after the results.", "values": {"has_imaginary_modes": false, "highest_frequency_cm-1": 719, "optical_frequencies_at_gamma_cm-1": [43, 43, 43, 49, 49, 49, 55, 55, 55, 63, 67, 67, 85, 85, 85, 86, 86, 87, 96, 96, 96, 104, 104, 104, 111, 111, 111, 123, 123, 123, 128, 128, 128, 128, 128, 145, 163, 163, 163, 166, 187, 187, 187, 205, 205, 205, 225, 225, 229, 229, 229, 261, 261, 261, 266, 293, 293, 301, 301, 301, 305, 305, 305, 325, 355, 355, 355, 359, 359, 375, 375, 375, 450, 450, 455, 455, 455, 486, 486, 486, 524, 524, 524, 551, 566, 566, 566, 594, 594, 594, 628, 628, 666, 666, 666, 718], "frequencies_at_zone_boundary_cm-1": {"H": [26, 26, 26, 42, 42, 42, 49, 49, 57, 57, 57, 66, 66, 66, 82, 82, 82, 91, 91, 94, 100, 100, 100, 103, 103, 103, 110, 110, 110, 110, 117, 117, 123, 123, 123, 129, 129, 129, 129, 129, 129, 142, 180, 193, 193, 193, 199, 199, 199, 217, 217, 246, 246, 246, 262, 262, 277, 277, 277, 293, 293, 293, 334, 334, 334, 342, 346, 346, 346, 346, 346, 373, 373, 373, 390, 440, 440, 440, 470, 470, 470, 491, 491, 535, 535, 535, 553, 553, 553, 607, 607, 607, 610, 610, 651, 665, 665, 665, 719], "N": [33, 33, 36, 38, 44, 47, 48, 50, 51, 55, 58, 62, 63, 70, 71, 73, 80, 80, 80, 88, 91, 96, 102, 102, 105, 105, 108, 109, 117, 117, 118, 122, 123, 124, 129, 132, 133, 135, 139, 147, 150, 165, 170, 177, 184, 190, 198, 203, 214, 224, 234, 238, 241, 248, 253, 257, 266, 273, 280, 286, 295, 307, 311, 317, 326, 328, 340, 342, 352, 360, 362, 364, 375, 377, 380, 444, 450, 456, 459, 468, 477, 483, 497, 531, 536, 548, 551, 572, 580, 588, 593, 600, 602, 616, 629, 665, 670, 683, 719]}, "dispersion_cm-1": {"(ζ, 0, 0)": {"ζ = 0": [0, 0, 0, 43, 43, 45, 49, 49, 53, 55, 55, 55, 63, 67, 67, 85, 85, 85, 86, 86, 87, 96, 96, 99, 104, 104, "…", 620, 628, 628, 666, 666, 688, 718], "ζ = 1/2*": [22, 25, 32, 34, 42, 48, 49, 50, 51, 51, 58, 60, 62, 66, 73, "…", 639, 659, 669, 683, 719], "ζ = 1": [26, 26, 26, 42, 42, 42, 49, 49, 57, 57, 57, 66, 66, 66, 82, 82, 82, 91, 91, 94, 100, 100, 100, 103, 103, 103, 110, 110, 110, 110, 117, 117, 123, 123, 123, 129, 129, 129, "…", 607, 607, 607, 610, 610, 651, 665, 665, 665, 719]}, "(ζ, ζ, 0)": {"ζ = 0": [0, 0, 0, 43, 43, 45, 49, 49, 53, 55, 55, 55, 63, 67, 67, 85, 85, 85, 86, 86, 87, 96, 96, 99, 104, 104, "…", 620, 628, 628, 666, 666, 688, 718], "ζ = 1/4*": [19, 24, 34, 35, 40, 45, 48, 49, 52, 53, 57, 60, 61, 65, 67, "…", 628, 662, 671, 686, 719], "ζ = 1/2": [33, 33, 36, 38, 44, 47, 48, 50, 51, 55, 58, 62, 63, 70, 71, 73, "…", 629, 665, 670, 683, 719]}, "(ζ, ζ, ζ)": {"ζ = 0": [0, 0, 0, 43, 43, 45, 49, 49, 53, 55, 55, 55, 63, 67, 67, 85, 85, 85, 86, 86, 87, 96, 96, 99, 104, 104, "…", 620, 628, 628, 666, 666, 688, 718], "ζ = 1/2*": [33, 40, 40, 40, 40, 47, 47, 47, 58, 58, 58, 58, 66, 69, 76, 76, 76, 79, 79, 79, 95, 95, 95, 104, 109, 109, 109, 117, 117, 117, 120, "…", 592, 593, 609, 609, 609, 673, 673, 673, 719], "ζ = 1": [26, 26, 26, 42, 42, 42, 49, 49, 57, 57, 57, 66, 66, 66, 82, 82, 82, 91, 91, 94, 100, 100, 100, 103, 103, 103, 110, 110, 110, 110, 117, 117, 123, 123, 123, 129, 129, 129, "…", 607, 607, 607, 610, 610, 651, 665, 665, 665, 719]}}, "density_of_states": {"bin_width_cm-1": 40, "percent_of_modes": [4, 13, 14, 11, 5, 5, 7, 5, 7, 5, 0, 6, 2, 4, 4, 4, 3, 2]}, "mean_frequency_cm-1": 268, "mean_frequency_by_element_cm-1": {"Bi": 103, "Ti": 362, "O": 362}, "debye_temperature_of_the_mean_frequency_K": 514, "widest_gap_cm-1": 45, "branch_groups": [{"branches": 75, "range_cm-1": [0, 390], "kinetic_energy_percent": {"O": 50, "Bi": 47}}, {"branches": 8, "range_cm-1": [435, 497], "kinetic_energy_percent": {"O": 97}}, {"branches": 12, "range_cm-1": [524, 651], "kinetic_energy_percent": {"O": 94}}, {"branches": 3, "range_cm-1": [659, 688], "kinetic_energy_percent": {"O": 71, "Ti": 27}}, {"branches": 1, "range_cm-1": [718, 719], "kinetic_energy_percent": {"O": 100}}], "zero_point_energy_meV_per_atom": 49.8, "vibrational_free_energy_meV_per_atom": {"50 K": 49, "100 K": 45, "200 K": 28, "298 K": 3, "600 K": -114, "1000 K": -326}, "vibrational_entropy_J_per_K_mol_atoms": {"50 K": 4.3, "100 K": 10.6, "200 K": 21.0, "298 K": 28.8, "600 K": 44.6, "1000 K": 56.9}, "isochoric_heat_capacity_J_per_K_mol_atoms": {"50 K": 6.6, "100 K": 11.9, "200 K": 18.0, "298 K": 20.9, "600 K": 23.7, "1000 K": 24.5}, "isochoric_specific_heat_at_298_K_J_per_g_K": 0.24, "mean_on_site_force_constant_N_per_m": {"Bi": 219, "Ti": 526, "O": 151}, "rms_displacement_along_one_axis_at_298_K_Å": {"Bi": 0.097, "Ti": 0.085, "O": 0.113}, "rms_displacement_along_one_axis_at_0_K_Å": {"Bi": 0.034, "Ti": 0.042, "O": 0.064}}, "structure": {"cell": {"a": 10.216}, "sites": [["Bi", "24f", 0.0159, 0.1769, 0.3189], ["Ti", "2a", 0, 0, 0], ["O", "8c", 0.1932, 0.1932, 0.1932], ["O", "8c", 0.3967, 0.3967, 0.3967], ["O", "24f", 0.0125, 0.3667, 0.7479]], "relaxed_in": "r²SCAN", "starting_structure": "a calculated one from the Materials Project"}, "ground_state": {"method": "r²SCAN", "program": "dft", "energy_above_hull_meV_per_atom": 0, "magnetic_order": "none"}, "notes_on_the_results": {"notes": ["The optical frequencies at Γ are without the shift of the longitudinal modes, which takes none above the highest.", "The zone's boundary is listed only where a wave doubles the cell. The softest mode there has 94% of its kinetic energy on Bi. Bi moves furthest.", "The remaining notes are on the crystal's structure and ground state.", "The ground state's band edges weren't searched for again with spin–orbit coupling, so its gap with that may be too wide.", "Without spin–orbit coupling, a wide gap in r²SCAN of an oxide of Bi is typically within about 10% of the measured edge of absorption."]}, "run_times": {"this_property": ["r²SCAN single point (33 atoms, 32 k-points): 45 s on 4 vCPUs (AMD EPYC).", "r²SCAN single point, 77 runs: from 18 s (33 atoms, 32 k-points) to 2.3 min (66 atoms, 16 k-points) on 16 vCPUs (AMD EPYC), summing to 74 min.", "r²SCAN DFPT permittivity and Born charges with their ground state (33 atoms, 3×3×3 k-mesh, further k-points of its own for the field's response): 57 s on 16 vCPUs (AMD EPYC).", "phonopy, phonon spectrum and thermal properties from given force constants (33 atoms): 4 s on 4 vCPUs (AMD EPYC).", "phonopy, phonon density of states from given force constants (33 atoms): 2 s on 4 vCPUs (AMD EPYC).", "phonopy, phonon dispersion from given force constants (33 atoms): 2 s on 4 vCPUs (AMD EPYC).", "Together these used 20 vCPU-hours."]}}